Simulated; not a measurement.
{"material": "amorphous Si₅₇C₄₃ at 2.589 g/cm³", "nominal_atomic_percent": {"C": 43.0, "Si": 57.0}, "how_its_cells_were_made": "Learned potentials (NEPs) cooled 6 melts of about 100 atoms (starting temperature 3400 to 3700 K) at 29 to 520 K/ps, at the stated density. Of several coolings of each, the amorphous one of lowest energy was annealed by the learned potential PET-MAD. The amorphous ones were 6 from the NEP fitted to PBEsol. VASP, in r²SCAN+rVV10 without spin, then relaxed each glass's atoms at 0 K. Springs hindered gas molecules from forming while it was hot. The density is an input. So fast a quench leaves far more dangling bonds than a real film has, and the composition may really crystallise or unmix.", "cell": "Number 3 of 6. One cell's values scatter about the glass's.", "atoms_in_the_cell": {"C": 43, "Si": 57}, "structure": {"method": "A learned potential's quench, last relaxed in r²SCAN+rVV10 by our DFT code.", "cubic_cell_side_angstrom": 11.074, "positions_angstrom": {"C": [[7.64, 3.29, 6.03], [4.32, 6.16, 1.99], [0.85, 6.53, 6.06], [3.55, 0.85, 8.4], [8.45, 4.31, 9.2], [7.84, 10.49, 8.7], [0.56, 5.29, 8.99], [5.41, 3.52, 0.82], [5.34, 10.44, 3.75], [3.81, 1.96, 5.48], [5.51, 3.26, 8.13], [7.43, 7.49, 9.13], [3.52, 8.07, 5.61], [4.49, 7.14, 10.23], [1.38, 6.71, 3.45], [4.52, 0.71, 1.19], [1.68, 7.46, 0.5], [4.81, 4.83, 5.21], [1.01, 0.75, 6.48], [7.06, 5.0, 3.29], [9.94, 6.56, 10.85], [5.75, 6.44, 7.3], [9.39, 0.43, 6.27], [9.34, 7.49, 4.38], [2.4, 4.8, 10.97], [3.13, 5.1, 8.07], [6.06, 2.22, 3.6], [3.11, 9.92, 10.57], [8.9, 3.86, 1.2], [10.38, 3.42, 7.03], [9.12, 5.98, 6.92], [7.17, 5.95, 0.54], [1.69, 3.69, 4.82], [3.36, 8.92, 2.65], [3.32, 3.2, 2.67], [4.97, 9.27, 8.14], [6.14, 0.65, 6.4], [0.81, 9.41, 4.31], [2.13, 7.93, 8.47], [7.6, 8.84, 6.45], [10.54, 9.01, 6.99], [5.93, 7.6, 4.3], [9.97, 4.55, 4.15]], "Si": [[1.94, 4.01, 9.22], [7.0, 4.35, 1.43], [3.8, 5.46, 9.82], [7.68, 8.48, 4.62], [10.54, 1.67, 7.06], [2.78, 0.33, 0.51], [8.95, 9.95, 7.22], [4.95, 6.8, 5.69], [5.23, 0.92, 4.74], [1.49, 2.61, 3.17], [2.68, 7.21, 2.11], [8.01, 9.08, 9.95], [4.49, 8.85, 4.18], [10.02, 4.77, 8.2], [8.99, 5.91, 1.22], [4.72, 1.73, 7.2], [3.29, 8.91, 7.29], [4.89, 3.42, 10.0], [0.62, 9.1, 8.52], [7.86, 1.43, 3.45], [0.74, 5.24, 4.6], [5.58, 6.08, 3.37], [0.8, 5.98, 10.75], [2.09, 10.92, 7.72], [3.52, 3.63, 4.53], [0.44, 8.75, 1.19], [8.83, 3.03, 10.54], [5.93, 0.29, 10.98], [6.43, 10.1, 7.32], [4.64, 10.15, 2.0], [8.83, 5.87, 3.51], [5.56, 7.6, 8.79], [4.87, 2.26, 2.09], [1.94, 1.87, 5.33], [11.05, 10.39, 5.71], [10.2, 8.46, 10.42], [4.39, 10.54, 9.42], [2.83, 8.18, 10.27], [9.79, 3.13, 2.8], [9.25, 4.24, 5.88], [6.43, 3.8, 4.63], [10.21, 7.28, 6.16], [1.67, 6.25, 7.77], [7.38, 3.17, 7.98], [7.6, 7.06, 7.32], [7.18, 10.22, 3.13], [6.65, 9.26, 0.94], [1.77, 10.04, 2.64], [7.84, 1.37, 5.77], [1.78, 7.76, 4.96], [2.93, 2.0, 9.77], [4.8, 4.79, 7.27], [5.61, 7.01, 0.68], [7.77, 1.22, 9.45], [3.7, 4.47, 1.32], [10.88, 8.03, 3.32], [8.14, 6.0, 10.01]]}}, "density": {"method": "It's an input.", "g_per_cm3": 2.59}, "pressure": {"method": "The static pressure at that density, in r²SCAN+rVV10 by our DFT code.", "known_error": "It was within 1.5 GPa of VASP's in 19 films. It depends on the quench, and isn't a prediction of a deposited film's stress.", "gpa": -5.9}, "thermal_conductivity": {"method": "Calculated by the harmonic theory of Allen and Feldman, in r²SCAN+rVV10 without spin, by our plane-wave PAW DFT code. That relaxed the cell's atoms again at its volume, to 0.003 eV/Å, and found its force constants by perturbation theory, at 500 eV and the k-point (¼, ¼, ¼). They were interpolated to 4×4×4 wavevectors, with the long-ranged forces of the Born charges. A mode's diffusivity sums its couplings to the others by the heat flux, and we gave that sum's delta function a Gaussian's standard deviation of 1.6 meV, which is four spacings of the lower half of the modes. The modes have Bose–Einstein statistics, and the structure is frozen at every temperature. Anharmonicity, the long free paths of sound waves, any electrons' heat and a film's interfaces are left out.", "known_error": "It failed its check, and can read far too low. For 17 films of silicon nitride, silicon and carbon at room temperature, it gave a median 0.7 of the measured value, and 0.4 to 1.0 for eight in ten. It told them apart no better than one constant does. Hydrogenated silicon came out at a third of the measured value, and a bulk diamond-like carbon at under a tenth. Three carbon films read 0.8 to 1.5 at room temperature, and 0.4 to 0.9 at 100 K.", "cautions": ["Some of these results are doubtful; see the notes after them."], "at_300_k_w_per_m_k": 1.07, "along_x_y_and_z_at_300_k_w_per_m_k": [1.03, 1.07, 1.12], "by_temperature_w_per_m_k": {"100 K": 0.452, "150 K": 0.7, "200 K": 0.872, "250 K": 0.99, "300 K": 1.07, "400 K": 1.17, "500 K": 1.23, "600 K": 1.26}, "notes_on_the_results": {"cautions": ["In this cell, halving or doubling the Gaussian changes the value at 100 K by 18%."]}}, "dielectric_response": {"method": "Perturbation theory in r²SCAN+rVV10 by our DFT code, on a shifted 2×2×2 mesh, with the ions' part from the harmonic modes at Γ. One soft mode can dominate that part in a cell.", "known_error": "These weren't checked against measurements, and defect levels in a quenched cell's gap can inflate them. In 16 cells the electronic constant was a median 7% above that of a method in VASP, and the static one 11%. In this cell, the program warned that the k-points may be too few for this response.", "electronic_dielectric_constant": 11.2, "static_dielectric_constant": 19.2, "mean_born_charges_e": {"C": -2.96, "Si": 2.23}}, "run_times": ["r²SCAN+rVV10 relaxation, perturbation theory with a field and Allen–Feldman sums in our DFT code (100 atoms): 601 s on 16 vCPUs (AMD EPYC)."]}